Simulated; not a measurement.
{"formula": "AgAuSn4", "space_group": "I-4m2", "property": "orbital make-up of the electronic states", "method": {"name": "r²SCAN, with Löwdin's projections of the states", "program": "our DFT code", "known_error": "In our tests on 61 crystals, our DFT code and VASP agreed within 0.05 eV on a centre and 1 point on a share nine times in ten, but another choice of orbitals often changes a share by 10 to 60% of itself, and typically moves a centre by 0.1 eV, or by 0.3 for an early metal's d and 0.7 for a metal's p."}, "notes": ["Our DFT code projects the states on free atoms' orbitals, made orthogonal by Löwdin's method, and our own script averages over energy, so counts and shares are approximate.", "A shell's centre is the mean energy of the middle 80% of its filled states, over all its element's atoms, and its marks are the means around their 10% and 90% points. Its count includes its share of the bonds, so a formally empty shell has one too.", "Energies are from the Fermi level, and states are counted down to −12 eV, or −17 for Sn 5s and Sn 5p. A shell may have gaps between its marks, so its centre is a mean and needn't be a level. Weight in a distant band can pull a mark far out, and the centre too.", "Densities of states are of both spins, and are converged to about 5%, except beside narrow peaks and in dips. Those at the Fermi level are averaged over about 0.1 eV, so beside a steep edge they take in its tail.", "The rest of the states lies in shells that aren't named, such as most elements' outer s, or in no orbital, as between the atoms. Most metals' empty p shells aren't projected on, so their neighbours' counts and shares take in part of that weight.", "These states are calculated without spin–orbit coupling, which would split Au 5d and Sn 5p.", "The remaining notes are on the crystal's structure and ground state.", "r²SCAN puts grey tin, the reference for Sn, about 0.1 eV per atom too far below white tin, the metal (against the real difference in Mehl et al., arXiv:2010.07168). So a metal's formation energy can be about 0.1 eV too high for each Sn atom, as our fit to measured intermetallics also finds, with a wide scatter. That changes its energy above the hull only where elemental Sn is a competing phase."], "values": {"filled_shells": {"Ag 4d": {"electrons_per_atom": 9.8, "centre_eV": -5.28, "lower_mark_eV": -6.1, "upper_mark_eV": -4.4}, "Au 5d": {"electrons_per_atom": 9.6, "centre_eV": -4.9, "lower_mark_eV": -6.0, "upper_mark_eV": -3.7}, "Sn 5s": {"electrons_per_atom": 1.6, "centre_eV": -6.93, "lower_mark_eV": -9.9, "upper_mark_eV": -2.1}, "Sn 5p": {"electrons_per_atom": 2.5, "centre_eV": -3.18, "lower_mark_eV": -7.8, "upper_mark_eV": -0.5}}, "states_at_the_fermi_level_per_eV_per_atom": 0.44, "mean_states_per_eV_per_atom_in_ranges_from_the_fermi_level": {"−1.5 to 0 eV": 0.44, "−0.3 to 0 eV": 0.44, "0 to 0.3 eV": 0.45, "0 to 1.5 eV": 0.47}, "shares_at_the_fermi_level_percent": {"Sn 5p": 74, "Sn 5s": 10, "Au 5d": 3, "Ag 4d": 2, "the rest": 10}, "states_at_the_fermi_level_per_eV_per_atom_of_its_element": {"Ag 4d": 0.062, "Au 5d": 0.089, "Sn 5s": 0.069, "Sn 5p": 0.49}}, "structure": {"cell": {"a": 5.713, "c": 8.906}, "sites": [["Ag", "2a", 0, 0, 0], ["Au", "2c", 0, 0.5, 0.25], ["Sn", "4e", 0, 0, 0.3157], ["Sn", "4f", 0, 0.5, 0.5634]], "relaxed_in": "r²SCAN", "starting_structure": "a calculated one from the Alexandria database"}, "ground_state": {"method": "r²SCAN", "program": "our DFT code", "energy_above_hull_meV_per_atom": 152, "magnetic_order": "none"}, "notes_on_the_results": {"notes": ["Within 1.5 eV of the Fermi level the density of states, per eV and atom and averaged over about 0.1 eV, is highest (0.55) at +0.70 eV. Within 1.5 eV of the Fermi level it is lowest (0.39) at −1.45 eV."]}, "run_times": {"this_property": ["Our DFT code, r²SCAN single point with density of states (6 atoms, 8×8×8 k-mesh, 15×15×15 k-mesh for the density of states): 45 s on 16 vCPUs (Intel Xeon)."]}}